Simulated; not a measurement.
{"formula": "Li2EuHfF8", "space_group": "I-4", "property": "Bader charges", "method": {"name": "r²SCAN, with Bader's analysis of the density", "program": "our DFT code", "known_error": "In our tests on over 100 crystals, our DFT code's and VASP's mean charges of an element differed by 0.01 e in the median, and by about 0.3 e at most, in perchlorates, where our DFT code's match a calculation with all the electrons."}, "notes": ["A Bader charge is not an oxidation state: in a salt it's usually smaller, and in an alloy it also counts how the atoms share the space.", "Our own script averages the atoms' charges, and gives any maximum of the density on a bond between two like atoms of a non-metal or metalloid to those atoms.", "The values leave out spin–orbit coupling.", "The remaining notes are on the crystal's structure and ground state.", "r²SCAN can make the volume of a compound of divalent Eu 5% too small.", "r²SCAN puts europium's filled 4f states too high, so the real gap may be much wider than r²SCAN's.", "With spin–orbit coupling a gap in r²SCAN is usually too narrow, so it needn't be nearer the real one than the gap without.", "r²SCAN can choose the wrong magnetic order, or give one to a crystal that really has none."], "caution": "The crystal's structure or ground state is in some doubt; see the notes after the results.", "structure": {"cell": {"a": 5.159, "c": 10.949}, "sites": [["Li", "2a", 0, 0, 0], ["Li", "2c", 0, 0.5, 0.25], ["Eu", "2b", 0, 0, 0.5], ["Hf", "2d", 0, 0.5, 0.75], ["F", "8g", 0.1292, 0.2849, 0.9078], ["F", "8g", 0.1852, 0.7886, 0.3129]], "relaxed_in": "r²SCAN", "starting_structure": "a calculated one, made by putting other elements into a structure from the Materials Project or the Crystallography Open Database and relaxing it with the learned potential PET-OMat"}, "values": {"mean_charges_e": {"Li": 0.92, "Eu": 1.71, "Hf": 2.93, "F": -0.81}, "mean_basin_volumes_Å3": {"Li": 3.2, "Eu": 17.4, "Hf": 9.3, "F": 14.1}}, "ground_state": {"method": "r²SCAN", "program": "our DFT code", "energy_above_hull_meV_per_atom": 2, "magnetic_order": "ferromagnetic", "kind_of_order_is_decided_in_this_method": false}, "notes_on_the_results": {"notes": ["The remaining notes are on the crystal's structure and ground state.", "The magnetic order is undecided, since the lowest states are too close to rank with confidence."]}, "run_times": {"this_property": ["Our DFT code, r²SCAN single point with Bader charges (12 atoms, 256 k-points, spin-polarised): 49 s on 4 vCPUs (AMD EPYC)."]}}